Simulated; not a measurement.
{"formula": "CaFeSi2O6", "space_group": "P-1", "property": "refractive index and optical absorption", "method": {"name": "r²SCAN+U by independent particles, moved to HSE06's gap, without excitons, local fields, phonons or spin–orbit coupling", "program": "dft", "known_error": "We have no test on magnets, and in our tests on 54 other crystals with direct gaps over 1.2 eV, it missed the refractive index measured below the gap by 3% on average."}, "notes": ["In a magnet one shift for all transitions is crude, and those within an ion's own shell, which colour many such crystals, are missing.", "The onsets share the error of HSE06's gap. In our tests on 44 magnetic insulators of 3d metals, HSE06 missed the measured gap, mostly an edge of absorption, by 0.7 eV on average, and was usually too wide.", "The remaining notes are on the crystal's structure and ground state.", "In our tests on oxides, the gap in r²SCAN with a U missed measured ones by 0.5 eV on average, and was about as often too wide as too narrow.", "r²SCAN+U can choose the wrong magnetic order, or give one to a crystal that really has none."], "caution": "Some of these results are doubtful; see the notes after them.", "structure": {"cell": {"a": 7.102, "b": 7.669, "c": 7.722, "alpha": 78.8, "beta": 63.49, "gamma": 75.67}, "sites": [["Ca", "1a", 0, 0, 0], ["Ca", "2i", 0.0664, 0.306, 0.2536], ["Fe", "1d", 0.5, 0, 0], ["Fe", "2i", 0.4425, 0.7116, 0.755], ["Si", "2i", 0.1964, 0.6765, 0.2351], ["Si", "2i", 0.2532, 0.3287, 0.7737], ["Si", "2i", 0.3094, 0.8939, 0.4541], ["O", "2i", 0.047, 0.3252, 0.7317], ["O", "2i", 0.1606, 0.7775, 0.4207], ["O", "2i", 0.2011, 0.9055, 0.6859], ["O", "2i", 0.2343, 0.5323, 0.8047], ["O", "2i", 0.2411, 0.1849, 0.961], ["O", "2i", 0.3045, 0.4687, 0.2479], ["O", "2i", 0.3051, 0.8038, 0.0389], ["O", "2i", 0.342, 0.0716, 0.3028], ["O", "2i", 0.4636, 0.2507, 0.583]], "relaxed_in": "r²SCAN+U (U = 2.5 eV on Fe)", "starting_structure": "a calculated one from the Open Quantum Materials Database"}, "values": {"refractive_index_at_long_wavelengths": 1.7, "electronic_permittivity": 2.87, "refractive_index_at_589_nm": 1.71, "refractive_index_at_589_nm_by_polarisation": {"at 39° from b": 1.71, "at 34° from a": 1.71, "at 48° from c": 1.72}, "birefringence_at_long_wavelengths": 0.015, "birefringence_at_589_nm": 0.016, "abbe_number": 56, "onset_of_direct_absorption_at_1_per_μm_eV": 4.88, "onset_above_band_gap_eV": 1.25, "onset_of_direct_absorption_at_10_per_μm_eV": 6.89, "direct_absorption_at_589_nm_per_μm": 0, "efficiency_of_an_ideal_solar_cell_0.5_μm_thick_by_direct_absorption_percent": 0.0}, "measured": ["Measured on CaFe(SiO3)2 (hedenbergite, C2/c): refractive index 1.74 (at 589 nm, mean refractive index).", "Measured on CaFeSi2O6 (hedenbergite, C2/c): refractive index 1.73 (at 589 nm, single value).", "Measured on CaFeSi2O6 (hedenbergite, C2/c): size of the birefringence 0.025 (single crystal, at 589 nm, natural mineral, gamma minus alpha).", "Measured on CaFeSi2O6 (hedenbergite, C2/c): size of the birefringence 0.027 (at 589 nm)."], "ground_state": {"method": "r²SCAN+U", "program": "dft", "energy_above_hull_meV_per_atom": 8, "magnetic_order": "ferromagnetic", "kind_of_order_is_decided_in_this_method": false}, "notes_on_the_results": {"notes": ["Every transition is moved up by 0.58 eV, which makes the least direct gap 3.77 eV, as in HSE06. The band gap in HSE06 is 3.63 eV, and without a phonon or the flip of a spin nothing is absorbed between the two.", "The transition across r²SCAN+U's least direct gap, at Γ, is forbidden or nearly so: its Kane energy 2|p|²/m is under 0.01 eV. The first transition at that point whose mean Kane energy is 1 eV or more lies 2.90 eV higher.", "Direct absorption that is under 1 per μm, but can still matter in a thick piece, begins at the least direct gap of 3.77 eV.", "Some polarisation reaches 1 per μm at 4.60 eV, but from 5.02 to 5.75 eV none does, and only at 6.21 eV do they all. The first polarisation lies at 20° from b and the last at 25° from b, 45° apart. In between, the strongest absorption falls back to 0.10 per μm, at 5.07 eV.", "A weaker band lies below the main absorption, and the onset at 1 per μm may be either's.", "The remaining notes are on the crystal's structure and ground state.", "The crystal lies 8 meV per atom above another structure of this formula, a measured one (COD 9010072) in space group C2/c.", "The magnetic order is undecided, since the lowest states are too close to rank with confidence.", "The gap depends on the order: in r²SCAN+U and on the same k-points, another state, with opposed spins and no net moment, has a gap that is 0.08 eV wider."]}, "run_times": {"this_property": ["HSE06 single point with band energies (30 atoms, 18 k-points, bands at 6 k-points, spin-polarised): 1.8 min on 16 vCPUs (AMD EPYC).", "r²SCAN+U single point with independent-particle optics (30 atoms, 120 k-points, 60-point k-mesh for the optics, 223 bands, k·p interpolation between the k-points, spin-polarised): 95 s on 16 vCPUs (AMD EPYC).", "r²SCAN+U single point with independent-particle optics (30 atoms, 120 k-points, 1 k-point for the optics, 75 empty bands, spin-polarised): 2.6 min on 16 vCPUs (AMD EPYC).", "Together these used 97 vCPU-minutes."]}}